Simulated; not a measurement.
{"formula": "CaTe", "space_group": "Fm-3m", "property": "the elastic constants, and the bulk, shear and Young's moduli", "method": {"name": "small strains, starting from the crystal as relaxed in OFR2", "program": "VASP 6.6.1", "run_in": "OFR2", "as_run": ["VASP strained the relaxed crystal, in OFR2."], "in_general": "The cell is strained slightly along each independent direction, its atoms are relaxed, and the elastic constants are read from the stresses, in the ground state's own method and magnetic order. The moduli are Hill's means for a dense polycrystal at 0 K. They say how a perfect crystal gives at first, and nothing of when it yields or breaks. Our DFT code, VASP or ABINIT gives the forces and stresses, and our own scripts fit the constants to them. Outside our DFT code they also relax the atoms, and they correct VASP's stress for its cutoff."}, "notes": ["VASP strained the relaxed crystal, in OFR2."], "structure": {"cell": {"a": 6.307}, "sites": [["Ca", "4a", 0, 0, 0], ["Te", "4b", 0.5, 0.5, 0.5]], "relaxed_in": "OFR2", "starting_structure": "a measured one from the Crystallography Open Database"}, "values": {"bulk_modulus_in_GPa": 42, "shear_modulus_in_GPa": 27, "Young's_modulus_in_GPa": 66}, "notes_on_the_results": {"notes": ["Elastic constants in GPa (atoms relaxed under strains of about 1%): C₁₁ = 96.1, C₁₂ = 14.5, C₄₄ = 20.1.", "A polycrystal, by Hill's mean: bulk modulus 41.7 GPa, shear modulus 26.8 GPa, Young's modulus 66.2 GPa, Poisson's ratio 0.24."]}, "run_times": {"this_calculation": ["The learned potential PET-OMat, finite-difference Hessian to precondition DFT's relaxation, 2 runs (2 atoms): 1 s each on 4 vCPUs (Intel Xeon).", "VASP, OFR2 relaxation in a fixed cell for the elastic constants, 2 runs (2 atoms, 7×7×7 k-mesh, 1 step): 61 to 69 s each on 4 vCPUs (Intel Xeon).", "Together these used 8.8 vCPU-minutes."]}}